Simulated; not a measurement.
{"formula": "SrPd2Sb2", "space_group": "I4/mmm", "property": "pair of antisites", "of": {"defect": "Pd and Sb on each other's sites", "charge": 0}, "method": {"name": "r²SCAN supercell, relaxed in a fixed cell", "program": "dft", "known_error": "It wasn't checked against measurement; in our tests larger cells changed it by up to 0.52 eV, and may change it by more where the two atoms aren't neighbours or leave their sites."}, "notes": ["Two nearby atoms of unlike elements, from among Pd, Sb and Sr, were exchanged in a supercell of 50 atoms that repeats every 10.4 Å, and all atoms were relaxed in the fixed cell.", "The values leave out spin–orbit coupling.", "The remaining notes are on the crystal's structure and ground state.", "A real form can lie above another if it is made at high pressure or temperature. DFT can also misrank two forms, as r²SCAN puts rutile above anatase, and hcp Co above bcc."], "caution": "The crystal's structure or ground state is in some doubt; see the notes after the results.", "structure": {"cell": {"a": 4.648, "c": 11.011}, "sites": [["Sr", "2a", 0, 0, 0], ["Pd", "4d", 0, 0.5, 0.25], ["Sb", "4e", 0, 0, 0.3687]], "relaxed_in": "r²SCAN", "starting_structure": "a calculated one from the Materials Project"}, "values": {"energy_to_exchange_two_nearby_atoms_eV": 1.8}, "ground_state": {"method": "r²SCAN", "program": "dft", "energy_above_hull_meV_per_atom": 12, "magnetic_order": "none"}, "notes_on_the_results": {"notes": ["The cheapest pair that stays exchanged is Pd–Sb (2.67 Å), whose exchange takes 1.80 eV.", "The mean distance to the atoms that were nearest to each site goes from 2.67 to 2.97 Å with Sb on Pd's site (3 Sb and 1 Pd, which end at 2.52 to 3.14 Å) and from 2.71 to 2.76 Å with Pd on Sb's site (2 Sb and 3 Pd, which end at 2.52 to 3.03 Å). Those atoms are each site's nearest before the swap, and needn't be so afterwards. The distances that shorten by 0.4 Å or more, to under 3.6 Å, are 2 Pd–Sr from 3.59 to 3.08 Å and 2 Pd–Sb from 3.29 to 2.64 Å. In all, 1 Sb and 1 Pd move by 0.7 to 0.9 Å.", "The final run's finer k-points lowered the swap's energy by 0.08 eV, which is included. The swap is set against the supercell relaxed without it, which lies 0.15 eV under the undistorted crystal. A learned potential (PET-OMat) gave DFT its first guesses. It finds the crystal itself ready to distort, as DFT does, so it didn't look for other minima, and one may be lower. Also relaxed: Pd–Sr (5.88 Å), 1.37 eV higher. Pd–Sr (3.60 Å) doesn't count, since on relaxing one of the two atoms goes back to its own site. But the exchange of Pd–Sr (3.60 Å) then leaves another defect, with an atom of Pd 2.7 Å from the nearest Pd site. That takes only about 1.3 eV, on the relaxation's k-points and with no further check, so the crystal may disorder more easily than its swap suggests. Further pairs were relaxed only with that potential, which puts Sb–Sr (4.06 Å) and Sb–Sr (3.59 Å) higher, though it can misrank them.", "The remaining notes are on the crystal's structure and ground state.", "The crystal lies 12 meV per atom above another structure of this formula, one from the Materials Project in space group P4/nmm."]}, "run_times": {"this_property": ["The learned potential PET-OMat, relaxations of a supercell with an antisite pair, 2 runs (50 atoms): 38 s (1 defect position) and 51 s (4 defect positions) on 16 vCPUs (AMD EPYC).", "r²SCAN relaxation in a fixed cell, 5 runs (50 atoms, 18 k-points): from 94 s (5 steps) to 4.5 min (20 steps) on 16 vCPUs (Intel Xeon), summing to 15 min.", "r²SCAN single point, 10 runs (50 atoms): from 2.0 min (18 k-points, spin-polarised) to 18 min (150 k-points) on 16 vCPUs, summing to 57 min.", "r²SCAN single point, 2 runs (5 atoms): 30 s (180 k-points) and 2.5 min (1,500 k-points) on 4 vCPUs.", "Together these used 20 vCPU-hours.", "Its runs, timed or not, include those on the perfect crystal."]}}